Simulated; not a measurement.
{"formula": "La2Ir4Ga3Sn", "space_group": "P-4m2", "property": "Bader charges", "method": {"name": "r²SCAN, with Bader's analysis of the density", "program": "our DFT code", "known_error": "In our tests on over 100 crystals, our DFT code's and VASP's mean charges of an element differed by 0.01 e in the median, and by about 0.3 e at most, in perchlorates, where our DFT code's match a calculation with all the electrons."}, "notes": ["Sites are numbered by element in the order of the structure's list, and are given only where an element's atoms differ by 0.05 e or more.", "A Bader charge is not an oxidation state: in a salt it's usually smaller, and in an alloy it also counts how the atoms share the space.", "Our own script averages the atoms' charges, and gives any maximum of the density on a bond between two like atoms of a non-metal or metalloid to those atoms.", "Electrons between the atoms, as in an electride, count as an atom's unless the density has a maximum there.", "The values leave out spin–orbit coupling."], "structure": {"cell": {"a": 4.365, "c": 10.327}, "sites": [["La", "2g", 0, 0.5, 0.2335], ["Ir", "1a", 0, 0, 0], ["Ir", "1b", 0.5, 0.5, 0], ["Ir", "2g", 0, 0.5, 0.6387], ["Ga", "1c", 0.5, 0.5, 0.5], ["Ga", "2g", 0, 0.5, 0.8798], ["Sn", "1d", 0, 0, 0.5]], "relaxed_in": "r²SCAN", "starting_structure": "a calculated one from the Alexandria database"}, "values": {"mean_charges_e": {"La": 1.67, "Ir": -1.3, "Ga": 0.43, "Sn": 0.56}, "charges_of_unlike_sites_e": {"Ir1": -1.06, "Ir2": -1.06, "Ir3": -1.54}, "mean_basin_volumes_Å3": {"La": 20.8, "Ir": 24.0, "Ga": 13.6, "Sn": 18.4}}, "ground_state": {"method": "r²SCAN", "program": "our DFT code", "energy_above_hull_meV_per_atom": 14, "magnetic_order": "none"}, "run_times": {"this_property": ["Our DFT code, r²SCAN single point with Bader charges (10 atoms, 432 k-points): 50 s on 4 vCPUs (AMD EPYC)."]}}